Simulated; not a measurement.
{"title": "Selective deposition: H₂ [hydrogen] on what Ru(EtCp)(dmpd) [(2,4-dimethylpentadienyl)(ethylcyclopentadienyl)ruthenium] leaves on amorphous HfO₂ with 6.7 OH per nm²", "notation": "A star marks what is bound to the surface. EtCp is ethylcyclopentadienyl and dmpd is 2,4-dimethylpentadienyl. Where an atom is called the face's, it may be the fragment's.", "series": [{"series": "Selective deposition: H₂ [hydrogen] on what Ru(EtCp)(dmpd) [(2,4-dimethylpentadienyl)(ethylcyclopentadienyl)ruthenium] leaves on each surface", "what_changes": "the surface"}, {"series": "Selective deposition: H₂ [hydrogen] on what each precursor leaves on amorphous HfO₂ with 6.7 OH per nm²", "what_changes": "the precursor"}, {"series": "Selective deposition: each co-reactant on what Ru(EtCp)(dmpd) [(2,4-dimethylpentadienyl)(ethylcyclopentadienyl)ruthenium] leaves on amorphous HfO₂ with 6.7 OH per nm²", "what_changes": "the co-reactant"}], "method": {"slab": "The slab was cut from a glass that the learned potential PET-MAD-S 1.6 quenched from the melt, and that r²SCAN+rVV10 relaxed to zero stress. Its lower part is held, and carries three split water molecules. That potential placed the water, and annealed the slab, and r²SCAN+rVV10 then chose among several forms. It carries the product of the fastest first reaction that was found, O–H* + Ru(EtCp)(dmpd) → O–Ru(EtCp)* + Hdmpd. For this record DFT relaxed all but the 49 held atoms of the slab's 121 (Hf₂₈RuC₇H₂₂O₆₃), in a periodic cell of 11.05 by 10.82 Å at 92° (1.19 nm²) that is 32.5 Å high.", "dft": "Plane-wave PAW DFT, with a cutoff of 540 eV (around which the plane waves fade out), the Γ point alone, Gaussian smearing of 0.01 eV and a dipole correction. Each gas is one molecule in a box, at the same cutoff. Structures were converged on r²SCAN+rVV10's own forces, to 0.03 eV/Å unless a doubt says otherwise, by our optimiser, in which a learned potential only chooses the next point. Each energy is then a single point with a search for lower electronic states, magnetic ones included. The values in HSE06-D3(BJ), optB88-vdW, rev-vdW-DF2 and ωB97M-V are such single points on r²SCAN+rVV10's structures, and not those methods' own minima or saddles.", "search_for_poses": "The bound state is the lowest unreacted one that the searches for reactions met, so only places near the reacting sites were tried.", "search_for_reactions": "The sorts of reaction were chosen by rule, from the molecule's groups and the face's sites. Each was searched with the potential PET-MAD (PET-MAD-S 1.6, learned from r²SCAN without spin), with D3(BJ) added, from many docked starts at a few sites of each kind, by climbing from half-made bonds and by driving them. A second search with a learned potential proposed further paths. DFT followed the likeliest paths of the likeliest sorts, going by their tops and by how firmly their products are held. A product is its own path's, and a lower one may lie at another site. A saddle has a negative curvature in DFT, and was followed down on both sides. No barrier was searched for between the gas, the bound state and a path's own start. A lower path, or another reaction altogether, may exist.", "warnings": "The optimiser's points go through the program's interface for dynamics, which can warn of a trajectory's energy whenever the search jumps to an unrelated structure. A real change of electronic state at a given structure shows against its single point, and is then listed as a doubt.", "states": "All of these are r²SCAN+rVV10's, unless a key names another method. An atom's number is its place in the cell, and a bonded neighbour is any atom within about 1.3 times the sum of the covalent radii, which at a saddle can be a mere contact. Energies count from the surface before the step, with any arriving gas far away. An imaginary wavenumber is from DFT's curvature along a direction that the optimiser's model gave, so its size is a lower limit. A slab's gap and edges are those of the whole thin slab at its k-points, surface states and underside included, so they aren't the material's own. Where a molecule has no bound empty level, its LUMO is a state of its box. The dipole is the whole cell's, and is positive where its positive end is on top. Lists of vibrations hold the other atoms still, and so can give a smaller imaginary one. Positions are those of the molecule and the atoms that hold it, with the vacuum along +z."}, "known_errors": ["This method's transition states missed our check against measurements: r²SCAN+rVV10 put 18 of 19, mostly of small molecules on silicon and metals, lower against the gas than experiments do, and was off by 0.38 eV on average (76% of their mean size, or 3.7 decades in a rate at 250 °C), and rev-vdW-DF2 by 0.30 eV (59%). A second check judged r²SCAN+rVV10's mean errors by pass marks that we fixed beforehand. Its measurements are mostly of small molecules, and its desorptions mostly of weakly bound ones, near 200 K. The 55 free-energy barriers to desorption from metals were 22% off, mostly too high, which passes, but is no better than guessing one value for all (rev-vdW-DF2 was 30% off, mostly too low, and misses). Without Au and Ag r²SCAN+rVV10's error is 32%, which would miss. The 31 on bare oxides and graphite were 18% off, which passes (rev-vdW-DF2 was 29% off, and misses). The 20 prefactors of desorption were 1.5 decades off, mostly too high, which only just passes, but is no better than guessing one value for all. The 16 free-energy barriers to a first reaction on metals were 26% off, mostly too low, which misses (rev-vdW-DF2 was 26% off, mostly too low, and misses). The 14 free-energy barriers to a layer's decomposition on metals were 51% off, mostly too high, which misses, and is no better than guessing one value for all (rev-vdW-DF2 was 50% off, and misses). The worst was four times too high, in a perfect layer that left its fragments no free site, and 3 more layers gave no value. The 10 chances that a precursor reacts at a collision were 4.2 decades off, too high in 8, which misses, and is no better than guessing one value for all (rev-vdW-DF2 was 4.0 decades off, too high in 8, and misses). About half of those references are our estimates from the dose that saturates a face, whereas the calculation is for its best site. The 12 chances that H₂ or CH₄ reacts at a collision with a metal were 1.6 decades off, too high in 12, which passes (rev-vdW-DF2 was 1.0 decades off, too high in 10, and passes). The 43 full layers' densities were 27% off, which misses. On metals the outcome was right for 42 of 43 molecules that react on heating, and 18 of 27 that leave whole, which misses. Another 5 of its slowest cases hadn't ended. No rate was checked for a precursor of Mo, Ru or Hf, on a native oxide, or for any precursor on a layer.", "In r²SCAN+rVV10, 39 bound states moved by 0.02 eV on average (1% of the binding), and by 0.2 eV at most. The tops of 34 fastest reactions moved by 0.11 eV (11% of the barrier): four were lower by 0.1 to 0.5 eV, and three were higher, the worst by 0.8 and 1.2 eV. Once a slower reaction's top fell by 0.5 eV, which made it the fastest. Both searches share their potentials and their rules for sites, so they can miss the same path.", "Outside the rates, energies are electronic ones, extrapolated to no smearing, with no zero-point, thermal or entropy terms and no spin–orbit coupling. They hold for this slab and coverage, and the slab's size wasn't varied for this case.", "The face is one ideal slab, without steps, defects or impurities other than any that its description names, and it carries one such molecule in each cell.", "These are calculated steps on ideal slabs, and no forecast of whether or where a film grows, even where the methods agree. A rule that we built on such steps called 22 of 50 published cases of selective deposition rightly (44%), where always saying “no selectivity” gets 25."], "doubts": ["This is one patch of 1.2 nm² of one glass, whose sites differ from each other and from other patches'."], "binding": {"value": {"quantity": "adsorption energy, which is negative where it binds. With its sign turned it's the barrier to desorption, if none lies in the way of adsorption", "eV": {"r²SCAN+rVV10": -0.24, "HSE06-D3(BJ)": -0.23, "optB88-vdW": -0.16, "rev-vdW-DF2": -0.18, "ωB97M-V": -0.22}, "agreement": "The slab's 5 methods with dispersion agree on the sign, and span 0.08 eV, or 33% of r²SCAN+rVV10's value."}, "held_by": "2 bonds between its H and the face's Ru", "shortest_distances_Å": {"its H to the face's Ru": 1.74}, "its_most_stretched_bond": "H–H, by 15%", "states": {"the surface alone": {"bonded_neighbours_Å": {"Ru105": "O72 2.08, O102 2.12, C107 2.09, C112 2.09, C111 2.11, C110 2.12, C106 2.12"}, "bader_charges_e": {"Ru105": 0.86}, "gap_eV": {"r²SCAN+rVV10": 2.43, "HSE06-D3(BJ)": 3.76}, "band_edges_from_the_vacuum_eV": {"r²SCAN+rVV10": {"highest_filled": -4.29, "lowest_empty": -1.85}, "HSE06-D3(BJ)": {"highest_filled": -5.05, "lowest_empty": -1.29}}, "dipole_e_Å": 0.5}, "the free molecule": {"bonded_neighbours_Å": {"H122": "H123 0.74", "H123": "H122 0.74"}, "bader_charges_e": {"H122": 0.0, "H123": 0.0}, "homo_lumo_gap_eV": {"r²SCAN+rVV10": 10.91, "HSE06-D3(BJ)": 11.49}}, "the bound molecule": {"bonded_neighbours_Å": {"Ru105": "H123 1.74, H122 1.79, C106 2.12, C112 2.14, C107 2.14, C111 2.16, C110 2.16, O72 2.15, O102 2.18", "H122": "H123 0.85, Ru105 1.79", "H123": "H122 0.85, Ru105 1.74"}, "bader_charges_e": {"Ru105": 0.87, "H122": -0.05, "H123": 0.01, "sum over the atoms from the gas": -0.04}, "gap_eV": {"r²SCAN+rVV10": 3.08, "HSE06-D3(BJ)": 4.18}, "dipole_e_Å": 0.68}}, "vibrations": {"method": "r²SCAN+rVV10, harmonic, with imaginary wavenumbers written as negative", "moving_atoms": "H2", "zero_point_energy_less_the_reactants_eV": 0.15, "wavenumbers_per_cm": [2891, 1668, 944, 568, 441, 350]}, "positions_Å": "Ru105 6.36 3.68 18.96; H122 4.94 3.25 19.95; H123 5.38 3.83 20.39"}, "reactions": [{"sort": "scission of its H–H bond across the fragment's bond to the face", "equation": "Ru(EtCp)* + H₂ → RuH(EtCp)* + H*, with that H on an atom that held the fragment", "reacting_bonds": {"where_the_path's_search_began": "with its hydrogen going to an O atom bonded to two Hf and one Ru", "bonds_to_form": ["H123–O72", "Ru105–H122"], "bonds_to_break": ["H122–H123"], "bonds_free_to_break_or_stay": ["Ru105–O72"]}, "outcome": "One saddle was found on the path.", "values": [{"quantity": "barrier, from the bound molecule to the highest saddle", "eV": {"r²SCAN+rVV10": 0.78, "HSE06-D3(BJ)": 0.75, "optB88-vdW": 0.73, "rev-vdW-DF2": 0.73, "ωB97M-V": 0.89}, "agreement": "The slab's 5 methods with dispersion span 0.16 eV, or 21% of r²SCAN+rVV10's value."}, {"quantity": "energy of the highest saddle, from the reactants apart", "eV": {"r²SCAN+rVV10": 0.54, "HSE06-D3(BJ)": 0.51, "optB88-vdW": 0.57, "rev-vdW-DF2": 0.55, "ωB97M-V": 0.66}, "agreement": "The slab's 5 methods with dispersion agree on the sign, and span 0.15 eV, or 28% of r²SCAN+rVV10's value."}, {"quantity": "reaction energy with all the products on the surface, from the reactants apart", "eV": {"r²SCAN+rVV10": 0.44, "HSE06-D3(BJ)": 0.34, "optB88-vdW": 0.48, "rev-vdW-DF2": 0.46, "ωB97M-V": 0.45}, "agreement": "The slab's 5 methods with dispersion agree on the sign, and span 0.14 eV, or 32% of r²SCAN+rVV10's value."}], "states": [{"state": "the path's start", "is": "a minimum", "energy_eV": -0.21, "lengths_Å": {"H123–O72": 2.51, "Ru105–H122": 1.74, "H122–H123": 0.89, "Ru105–O72": 2.18}, "other_bonds_since_the_reactants": "Ru105–H123 formed"}, {"state": "the saddle", "is": "a saddle", "energy_eV": 0.54, "lengths_Å": {"H123–O72": 1.32, "Ru105–H122": 1.75, "H122–H123": 0.97, "Ru105–O72": 3.07}, "angles_deg": {"H122–H123–O72": 173, "Ru105–O72–H123": 31, "H123–H122–Ru105": 94, "O72–Ru105–H122": 48}, "imaginary_wavenumber_per_cm": 598, "bonded_neighbours_Å": {"O72": "Hf74 2.02, Hf55 2.08", "Ru105": "H122 1.75, O102 2.08, C111 2.09, C107 2.12, C106 2.12, C110 2.13, C112 2.14", "H122": "H123 0.97, Ru105 1.75", "H123": "H122 0.97"}, "bader_charges_e": {"O72": -1.29, "Ru105": 0.76, "H122": -0.31, "H123": 0.37, "sum over the atoms from the gas": 0.05}, "gap_eV": {"r²SCAN+rVV10": 2.19, "HSE06-D3(BJ)": 3.43}, "dipole_e_Å": 0.48}, {"state": "the path's end", "is": "a minimum", "energy_eV": 0.44, "lengths_Å": {"H123–O72": 1.04, "Ru105–H122": 1.69, "H122–H123": 1.32, "Ru105–O72": 3.24}, "bonded_neighbours_Å": {"O72": "H123 1.04, Hf74 2.06, Hf55 2.14", "Ru105": "H122 1.69, C107 2.10, C111 2.10, C110 2.12, C106 2.13, C112 2.19, O102 2.12", "H122": "Ru105 1.69", "H123": "O72 1.04"}, "bader_charges_e": {"O72": -1.33, "Ru105": 0.69, "H122": -0.39, "H123": 0.57, "sum over the atoms from the gas": 0.18}, "gap_eV": {"r²SCAN+rVV10": 2.06, "HSE06-D3(BJ)": 3.28}, "dipole_e_Å": 0.13}], "vibrations_at_its_top": {"method": "r²SCAN+rVV10, harmonic, with imaginary wavenumbers written as negative", "moving_atoms": "H2O", "zero_point_energy_less_the_reactants_eV": 0.09, "wavenumbers_per_cm": [1815, 1630, 1100, 1025, 571, 481, 374, 240, -550]}, "positions_Å": {"the saddle": "Hf55 4.23 4.64 16.75; O72 5.00 2.86 17.50; Hf74 4.92 1.42 16.09; O102 5.29 5.46 18.37; Ru105 6.76 4.46 19.45; C106 8.75 5.06 19.08; C107 8.74 3.72 19.63; C110 8.15 3.81 20.93; C111 7.75 5.17 21.15; C112 8.18 5.96 20.02; H122 5.75 3.04 19.65; H123 5.47 3.02 18.73", "the path's end": "Hf55 4.22 4.66 16.77; O72 5.01 2.84 17.54; Hf74 4.92 1.38 16.08; O102 5.30 5.46 18.36; Ru105 6.83 4.62 19.54; C106 8.81 5.23 19.03; C107 8.81 3.91 19.63; C110 8.30 4.05 20.96; C111 7.93 5.43 21.14; C112 8.32 6.17 19.97; H122 5.95 3.18 19.67; H123 5.47 2.97 18.45"}}], "other_sorts_that_were_searched": [{"sort": "transfer of its hydrogen to the fragment's EtCp", "equation": "Ru(EtCp)* + H₂ → RuH* + EtCpH", "outcome": "DFT followed it, but its top, its product or its rate was unsound, so its values are left out. As calculated it wasn't clearly faster than those that are given, though it might be."}], "rates": {"about": "Rates are by transition-state theory, from each named method's energies on r²SCAN+rVV10's structures, with a value for each temperature. The spread is the range of the methods' logarithms. rev-vdW-DF2 and optB88-vdW are close kin, so their agreement shows little. Gases are ideal, with their translation, rigid rotation, symmetry number and spin. Calculated vibrations are r²SCAN+rVV10's harmonic ones, of the whole molecule and of the surface's light atoms that it engages. A small imaginary one counts as real, and any under 50 cm⁻¹ is raised to that. Every site is taken to cover 0.2 nm², to match the calculated one, to ignore its neighbours and to trap each molecule that strikes it while it's empty. Desorption follows from that by detailed balance. “At once” marks a constant over kT/h, about 10¹³ s⁻¹, where this theory fails and no spread is given. A reaction's rate is how fast an unreacted site is converted for good, if that were its only reaction. A product can fall back until its by-product leaves, or until a further step uses it up, which is assumed to take a second. Only the time that a site spends unreacted is counted, so a rate can exceed that step's. The rate includes the wait for a molecule, so it can't exceed the collisions, and methods that all reach that limit may still differ on the barrier. Tunnelling, other conformers and a weakly bound molecule's free gliding are left out, so the spread isn't the whole error. These are single steps on an ideal face, and not rates of growth.", "celsius": [150, 250, 350, 450], "gas_pressure_Pa": 10, "log10_collisions_with_a_site_per_second": [5.3, 5.2, 5.2, 5.1], "the_whole_molecule": {"vibrations": "calculated", "entropy_of_adsorption_J_per_mol_K_at_250_C_and_1_bar": -122, "desorption": {"log10_rate_constant_per_second": {"r²SCAN+rVV10": ["at once", "at once", "at once", "at once"], "rev-vdW-DF2": ["at once", "at once", "at once", "at once"], "optB88-vdW": ["at once", "at once", "at once", "at once"], "HSE06-D3(BJ)": ["at once", "at once", "at once", "at once"], "ωB97M-V": ["at once", "at once", "at once", "at once"]}}, "log10_share_of_sites_taken_if_it_did_not_react": {"r²SCAN+rVV10": [-8.4, -8.8, -9.1, -9.2], "rev-vdW-DF2": [-9.1, -9.3, -9.5, -9.6], "optB88-vdW": [-9.4, -9.6, -9.7, -9.8], "HSE06-D3(BJ)": [-8.5, -8.8, -9.1, -9.3], "ωB97M-V": [-8.6, -8.9, -9.2, -9.3], "spread": [1.0, 0.8, 0.6, 0.6]}}, "reactions": [{"equation": "Ru(EtCp)* + H₂ → RuH(EtCp)* + H*, with that H on an atom that held the fragment", "note": "By r²SCAN+rVV10 at 150 °C its product mostly falls back, so its rate rests on the assumed further step, and would be higher if that is quicker.", "vibrations": "calculated", "over_its_transition_state_from_the_bound_molecule": {"log10_prefactor_per_second_at_250_C": 13.0, "arrhenius_activation_energy_eV_at_250_C": {"r²SCAN+rVV10": 0.73, "rev-vdW-DF2": 0.68, "optB88-vdW": 0.68, "HSE06-D3(BJ)": 0.7, "ωB97M-V": 0.84}, "log10_rate_constant_per_second": {"r²SCAN+rVV10": [4.3, 5.9, 7.1, 7.9], "rev-vdW-DF2": [4.9, 6.4, 7.5, 8.3], "optB88-vdW": [5.0, 6.5, 7.5, 8.3], "HSE06-D3(BJ)": [4.7, 6.3, 7.4, 8.1], "ωB97M-V": [3.0, 4.9, 6.2, 7.2], "spread": [2.0, 1.6, 1.3, 1.1]}}, "log10_reverse_rate_constant_per_second": {"r²SCAN+rVV10": [12.7, 12.8, 12.9, 12.9], "rev-vdW-DF2": [12.9, 13.0, 13.0, 13.1], "optB88-vdW": [12.9, 12.9, 13.0, 13.0], "HSE06-D3(BJ)": [11.9, 12.2, 12.4, 12.5], "ωB97M-V": [11.4, 11.8, 12.0, 12.2], "spread": [1.5, 1.2, 1.0, 0.9]}, "log10_rate_of_first_reaching_its_product_per_site_per_second": {"r²SCAN+rVV10": [-4.2, -2.9, -2.0, -1.3], "rev-vdW-DF2": [-4.2, -2.9, -2.0, -1.4], "optB88-vdW": [-4.5, -3.1, -2.2, -1.5], "HSE06-D3(BJ)": [-3.8, -2.6, -1.7, -1.1], "ωB97M-V": [-5.6, -4.0, -3.0, -2.2], "spread": [1.8, 1.4, 1.3, 1.1]}, "log10_rate_per_site_per_second": {"r²SCAN+rVV10": [-16.8, -15.6, -14.8, -14.3], "rev-vdW-DF2": [-17.1, -15.9, -15.0, -14.4], "optB88-vdW": [-17.3, -16.0, -15.2, -14.6], "HSE06-D3(BJ)": [-15.7, -14.8, -14.1, -13.6], "ωB97M-V": [-17.0, -15.8, -15.0, -14.4], "spread": [1.6, 1.2, 1.1, 1.0]}}]}, "notes_on_the_results": {"doubts": ["The fragment is taken as given. By r²SCAN+rVV10 at 250 °C and 10 Pa it forms at 10^-2.1 s⁻¹ for each site."]}, "run_times": ["r²SCAN+rVV10 relaxation, with the learned potential PET-MAD choosing the steps, 9 runs (106 to 123 atoms): 77 to 289 s each on 16 vCPUs (AMD EPYC, Intel Xeon).", "r²SCAN+rVV10 single point, with a search for lower electronic states, 21 runs (106 to 123 atoms): 195 to 2,259 s each on 16 vCPUs (AMD EPYC, Intel Xeon).", "r²SCAN+rVV10 relaxation of a molecule in the DFT code, with the learned potential PET-MAD choosing the steps, 2 runs (2 to 17 atoms): 13 to 44 s each on 8 vCPUs (AMD EPYC).", "r²SCAN+rVV10 single point of a molecule in the DFT code, with a search for lower electronic states, 2 runs (2 to 17 atoms): 18 to 60 s each on 8 vCPUs (AMD EPYC).", "search for the step's paths with the learned potential PET-MAD and D3(BJ), 2 runs (123 atoms): 2,496 to 2,593 s each on 16 vCPUs (Intel Xeon).", "first guesses at the step's saddles with the learned potential PET-MAD and D3(BJ), 2 runs (123 atoms): 272 to 669 s each on 16 vCPUs (AMD EPYC, Intel Xeon).", "searches for saddles and their ends with a learned potential, and not DFT, 5 runs (123 atoms): 3 to 152 s each on one shared H100.", "turning groups about their bonds, with no energies: 3 s on 4 vCPUs (AMD EPYC).", "checks of the proposed structures with the learned potential PET-MAD and D3(BJ) (123 atoms): 256 s on 8 vCPUs (Intel Xeon).", "r²SCAN+rVV10 search for saddles and their ends in the DFT code, with the learned potential PET-MAD choosing the steps, 3 runs (123 atoms): 1,338 to 3,449 s each on 32 vCPUs (AMD EPYC, Intel Xeon).", "anneals by molecular dynamics, and relaxations with a learned potential, and not DFT, 2 runs (106 to 123 atoms): 52 to 72 s each on one shared H100.", "rev-vdW-DF2 single point of a molecule in the DFT code, with a search for lower electronic states, 2 runs (2 to 17 atoms): 10 to 26 s each on 8 vCPUs (AMD EPYC).", "optB88-vdW single point of a molecule in the DFT code, with a search for lower electronic states, 2 runs (2 to 17 atoms): 10 to 26 s each on 8 vCPUs (AMD EPYC).", "HSE06-D3(BJ) single point of a molecule in the DFT code, with a search for lower electronic states, 2 runs (2 to 17 atoms): 9 to 36 s each on 8 vCPUs (AMD EPYC).", "ωB97M-V single point of a molecule in the DFT code, with a search for lower electronic states, 2 runs (2 to 17 atoms): 25 to 78 s each on 8 vCPUs (AMD EPYC).", "rev-vdW-DF2 single point, with a search for lower electronic states (121 atoms): 68 s on 16 vCPUs (AMD EPYC).", "optB88-vdW single point, with a search for lower electronic states (121 atoms): 62 s on 16 vCPUs (AMD EPYC).", "HSE06-D3(BJ) single point, with a search for lower electronic states (121 atoms): 990 s on 16 vCPUs (Intel Xeon).", "a run of the DFT code that needed more memory, 2 runs (121 to 123 atoms): 1,460 to 7,208 s each on 16 vCPUs (AMD EPYC).", "ωB97M-V single point, with a search for lower electronic states (121 atoms): 2,057 s on 32 vCPUs (Intel Xeon).", "rev-vdW-DF2 single points on 3 structures in the DFT code, with a search for lower electronic states (123 atoms): 184 s on 16 vCPUs (AMD EPYC).", "optB88-vdW single points on 3 structures in the DFT code, with a search for lower electronic states (123 atoms): 264 s on 16 vCPUs (AMD EPYC).", "HSE06-D3(BJ) single points on 3 structures in the DFT code, with a search for lower electronic states (123 atoms): 1,552 s on 16 vCPUs (AMD EPYC).", "ωB97M-V single points on 3 structures in the DFT code, with a search for lower electronic states (123 atoms): 5,573 s on 32 vCPUs (AMD EPYC).", "rev-vdW-DF2 single points on 5 structures in the DFT code, with a search for lower electronic states (123 atoms): 394 s on 16 vCPUs (AMD EPYC).", "optB88-vdW single points on 5 structures in the DFT code, with a search for lower electronic states (123 atoms): 968 s on 16 vCPUs (Intel Xeon).", "HSE06-D3(BJ) single points on 5 structures in the DFT code, with a search for lower electronic states (123 atoms): 5,073 s on 16 vCPUs (Intel Xeon).", "ωB97M-V single points on 5 structures in the DFT code, with a search for lower electronic states (123 atoms): 20,073 s on 16 vCPUs (Intel Xeon).", "r²SCAN+rVV10 force constants by finite differences in the DFT code, 4 runs (121 to 123 atoms): 92 to 661 s each on 16 vCPUs (AMD EPYC, Intel Xeon).", "r²SCAN+rVV10 force constants by finite differences in the DFT code (2 atoms): 25 s on 8 vCPUs (AMD EPYC)."]}